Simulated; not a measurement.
{"material": "amorphous SiO₂/largely crystalline HfO₂ with an oxide layer of 50% Gd and 50% P", "family": "dipole layers between amorphous silica and largely crystalline hafnia", "design": {"dopant": "P", "codopant": "Gd", "share": 50}, "added_cations_1e14_per_cm2": {"Gd": 3.63, "P": 3.63}, "method": "Learned potentials made this structure. NEP89 quenched the two films, and PET-MAD relaxed them, and then, with every mass set to 25 u, melted the middle of the stack at 5000 K, held it at 3200 K for 4.5 ps, cooled it to 1400 K in 9 ps and then to 100 K, and relaxed it. r²SCAN in VASP at 420 eV (PAW, Γ point, dipole correction) then relaxed it for up to 12 steps, towards 0.12 eV/Å. Atoms tagged 0 stayed where the potentials put them, and those tagged 2 moved as one body. A threshold shift is the vacuum step of a blank, which is the same stack with a layer of HfO₂, less this stack's. The learned potential is poor for open 4f shells, so it melted Y in place of Gd, and only the DFT relaxation tells the two apart. There Gd is trivalent, with its 4f electrons held in the core, so their levels are left out of the gap. In trials with P alone, no chain of bonds joined the silica to the hafnia in 3 of 16 cells. The shift of such a cell is that of two separate faces with the oxide between them, and not of a bonded gate stack. Our DFT code has no PAW file of Eu, Gd or Yb with 4f in the core, so VASP calculated these cells. The undoped ones are our DFT code's.", "check_against_measurements": "This method missed its check: for six elements, differences between mean shifts were 0.32 V off, where 0.25 was allowed and predicting no change gives 0.44. That supports a large change's direction, and not its size. The other quantities are unchecked. Measured with Gd alone, in other stacks: about −0.35 V from a cap of unknown dose, though +0.11 V without the gate's silicon overlayer (Caraveo-Frescas et al., Applied Physics Letters, 2012). No measured shift was compared for P.", "limits": "There is no silicon channel, gate metal or fixed charge, and the layer was put at the interface by hand. The potentials have no explicit long-range electrostatics. PET-MAD's energies favour large dipoles more than r²SCAN's do, so it probably exaggerates differences between layers. The slab's free faces can set its gap. The melt's height is fixed by an assumed volume for each oxide, which the added thickness mostly repeats.", "note": "This is one small glass. Its step scatters from glass to glass by 0.6 to 1.2 V, depending on the layer, so only the mean of many is a prediction. A state's shares are of its weight inside VASP's PAW spheres, and another division would give other shares.", "zero_of_the_shifts": "The blank only adds HfO₂ to HfO₂, which should shift nothing, yet its vacuum step lies 0.26 ± 0.05 V from that of the stack with no layer, for an unknown cause. So the zero of these shifts is unsure by about that much, and those from the blank were mostly more negative than the measured ones.", "threshold_shift_of_all_cells_V": {"mean": -0.364, "standard_error": 0.089, "cells": 127, "mean_from_the_stack_with_no_layer": -0.092}, "r2SCAN": {"vacuum_step_hafnia_less_silica_eV": -1.657, "slab_gap_eV": 3.571, "highest_filled_state_shares": {"O": 0.97, "Si": 0.01, "Hf": 0.0, "P": 0.0, "Gd": 0.02}, "lowest_empty_state_shares": {"O": 0.17, "Si": 0.0, "Hf": 0.83, "P": 0.0, "Gd": 0.0}, "threshold_shift_V": 0.554, "largest_force_left_eV_per_angstrom": 0.326, "dopants": {"Gd": {"effective_coordination_number": 4.49, "oxygen_bond_angstrom": 2.231, "share_of_its_oxygens_on_Si": 0.47, "share_of_its_oxygens_on_Hf": 0.21}, "P": {"effective_coordination_number": 3.91, "oxygen_bond_angstrom": 1.539, "share_of_its_oxygens_on_Si": 0.12, "share_of_its_oxygens_on_Hf": 0.5}}, "Si_O_Si_bridges": 41, "oxygens_on_one_Si": 13, "O_O_bonds": 0}, "structure_from_the_learned_potentials": {"cell_angstrom": [10.5, 10.5, 30.0], "elements": "O Si O Si O O Si Si O Si O Si O O O O Si O O O O Si Si O O O Si O O O O O Si O O O O Si O O O O Si O O Si Si Si O O O Si O O Si O O O O O O Si Si O O O O O Si Si Si Si O O O O O Hf O Hf O Hf O O O O Hf O O O Hf O O O Hf Hf O O O O O Hf O O O Hf O O O O O Hf Hf Hf Hf Hf Hf O O Hf O O O O Hf Hf O Hf O O Hf O Hf O O O O Hf Hf Hf O O O O P Gd O O O O Gd O O O O O O O O O P Gd Gd O P O O P", "tags": "110001111000001110101000011001101010100010010100000011001001111111111100121211121111221212211211111221221222122112122122212212122222111122121211111111111111111111111111", "positions_angstrom": [[9.738, 2.224, 14.396], [6.82, 2.66, 11.343], [5.775, 4.204, 5.666], [0.482, 7.724, 6.31], [7.397, 4.171, 7.676], [2.675, 3.646, 10.1], [5.557, 10.42, 10.977], [4.344, 7.921, 11.887], [5.901, 3.788, 11.96], [7.151, 4.893, 6.229], [1.87, 5.605, 8.545], [2.647, 4.184, 8.555], [4.549, 8.046, 6.567], [10.038, 4.964, 7.541], [6.992, 2.612, 9.748], [7.467, 5.406, 10.446], [6.321, 6.445, 9.933], [0.224, 9.252, 5.765], [7.681, 7.572, 9.731], [6.677, 8.81, 7.68], [5.938, 1.287, 11.748], [1.114, 0.074, 6.218], [10.056, 5.0, 5.91], [2.691, 8.866, 8.471], [0.391, 0.531, 7.586], [0.931, 2.13, 11.571], [2.132, 3.215, 11.613], [0.072, 7.45, 7.885], [1.223, 1.496, 5.436], [10.051, 6.019, 10.002], [10.479, 10.1, 12.218], [8.544, 4.627, 5.405], [2.899, 9.563, 9.921], [0.797, 4.043, 5.429], [3.251, 2.692, 12.617], [3.434, 2.932, 5.721], [6.847, 10.052, 10.058], [5.918, 7.465, 7.198], [4.088, 4.281, 7.82], [10.306, 6.548, 5.427], [4.003, 7.297, 13.272], [8.363, 1.619, 7.771], [0.286, 5.98, 8.566], [9.699, 4.557, 13.086], [2.669, 10.062, 6.271], [8.46, 6.838, 16.746], [9.507, 0.617, 8.393], [7.537, 9.067, 9.026], [5.611, 6.534, 8.491], [2.092, 7.518, 6.258], [8.942, 9.605, 8.498], [4.738, 3.371, 6.623], [8.212, 2.587, 12.187], [9.816, 1.036, 9.923], [7.131, 2.637, 8.161], [1.788, 3.089, 7.683], [0.267, 8.19, 18.864], [5.706, 2.26, 7.394], [6.842, 6.506, 6.261], [7.072, 6.236, 15.901], [4.275, 10.466, 9.975], [8.842, 3.218, 13.547], [6.648, 4.7, 15.464], [5.281, 6.872, 11.024], [9.216, 7.744, 15.688], [3.065, 8.344, 10.983], [5.275, 9.266, 12.06], [1.669, 0.007, 10.23], [0.421, 0.641, 11.094], [8.699, 6.474, 10.744], [1.808, 2.898, 6.045], [3.081, 8.616, 6.905], [7.5, 0.31, 18.721], [1.948, 9.055, 24.591], [0.502, 2.935, 18.526], [5.448, 9.053, 24.587], [5.275, 4.919, 14.643], [9.01, 3.964, 18.613], [7.088, 5.212, 19.181], [3.699, 2.656, 24.153], [5.427, 0.342, 20.911], [3.807, 1.583, 20.518], [9.028, 2.747, 20.371], [7.632, 3.85, 14.491], [3.701, 4.125, 22.762], [7.201, 4.124, 22.771], [7.167, 1.617, 16.991], [1.957, 6.612, 24.535], [2.277, 5.507, 17.639], [0.198, 4.128, 22.774], [7.198, 2.651, 24.157], [1.069, 4.375, 14.761], [0.213, 0.182, 18.907], [8.948, 6.611, 24.542], [5.496, 4.164, 18.668], [0.22, 1.641, 20.366], [8.928, 5.647, 21.011], [5.954, 9.182, 15.159], [8.932, 2.598, 17.049], [1.952, 3.804, 24.583], [7.202, 1.399, 22.571], [3.618, 6.86, 20.523], [3.707, 6.653, 22.576], [0.191, 1.402, 22.576], [2.49, 1.602, 16.451], [5.451, 5.242, 23.059], [0.196, 9.374, 22.777], [7.201, 6.652, 22.58], [7.082, 2.756, 18.762], [3.697, 9.373, 22.77], [8.946, 3.803, 24.591], [0.132, 6.821, 20.484], [1.906, 4.292, 19.297], [3.7, 7.904, 24.163], [1.826, 9.385, 19.291], [0.198, 7.907, 24.17], [8.948, 5.244, 23.066], [6.48, 1.183, 14.852], [5.45, 1.36, 24.523], [7.199, 7.904, 24.167], [3.697, 1.398, 22.571], [8.954, 0.242, 20.859], [7.201, 9.371, 22.772], [5.45, 6.609, 24.536], [9.023, 9.445, 19.07], [0.197, 2.656, 24.161], [1.964, 0.192, 20.887], [5.45, 10.487, 23.054], [0.201, 6.654, 22.585], [8.946, 9.055, 24.595], [1.947, 10.491, 23.06], [5.446, 3.801, 24.583], [7.416, 6.836, 20.303], [2.026, 2.731, 20.635], [3.232, 0.471, 18.644], [0.113, 5.258, 19.247], [1.947, 1.364, 24.527], [8.947, 10.491, 23.06], [7.192, 1.499, 20.389], [1.952, 5.244, 23.061], [4.732, 5.982, 17.428], [8.945, 1.36, 24.534], [9.048, 5.382, 17.174], [5.335, 2.866, 20.399], [0.643, 5.093, 13.475], [9.741, 8.46, 13.568], [3.124, 7.386, 16.131], [3.566, 2.875, 18.369], [7.913, 10.371, 16.24], [0.61, 6.584, 13.547], [5.035, 7.199, 15.064], [8.043, 7.68, 18.19], [8.91, 8.172, 20.612], [7.957, 9.812, 13.766], [8.78, 7.226, 12.092], [4.992, 1.298, 17.096], [3.963, 5.054, 19.75], [3.198, 7.682, 18.592], [1.958, 8.086, 20.787], [1.528, 4.633, 12.258], [3.561, 1.539, 17.511], [5.04, 2.886, 13.624], [0.447, 2.718, 16.043], [1.874, 5.567, 20.955], [7.071, 10.2, 14.919], [5.519, 7.317, 20.585], [6.268, 3.696, 16.699], [3.314, 6.603, 17.401]]}, "structure_after_r2SCAN": {"cell_angstrom": [10.5, 10.5, 30.0], "elements": "O Si O Si O O Si Si O Si O Si O O O O Si O O O O Si Si O O O Si O O O O O Si O O O O Si O O O O Si O O Si Si Si O O O Si O O Si O O O O O O Si Si O O O O O Si Si Si Si O O O O O Hf O Hf O Hf O O O O Hf O O O Hf O O O Hf Hf O O O O O Hf O O O Hf O O O O O Hf Hf Hf Hf Hf Hf O O Hf O O O O Hf Hf O Hf O O Hf O Hf O O O O Hf Hf Hf O O O O P Gd O O O O Gd O O O O O O O O O P Gd Gd O P O O P", "tags": "110001111000001110101000011001101010100010010100000011001001111111111100121211121111221212211211111221221222122112122122212212122222111122121211111111111111111111111111", "positions_angstrom": [[9.699, 2.332, 14.328], [6.762, 2.683, 11.321], [5.775, 4.204, 5.666], [0.482, 7.724, 6.31], [7.397, 4.171, 7.676], [2.711, 3.653, 10.091], [5.549, 10.418, 10.976], [4.294, 7.929, 11.856], [5.802, 3.796, 11.91], [7.151, 4.893, 6.229], [1.87, 5.605, 8.545], [2.647, 4.184, 8.555], [4.549, 8.046, 6.567], [10.038, 4.964, 7.541], [6.966, 2.613, 9.738], [7.452, 5.414, 10.46], [6.308, 6.452, 9.938], [0.224, 9.252, 5.765], [7.674, 7.574, 9.731], [6.677, 8.81, 7.68], [5.93, 1.288, 11.738], [1.114, 0.074, 6.218], [10.056, 5.0, 5.91], [2.691, 8.866, 8.471], [0.391, 0.531, 7.586], [0.901, 2.217, 11.507], [2.129, 3.261, 11.585], [0.072, 7.45, 7.885], [1.223, 1.496, 5.436], [10.036, 6.029, 9.998], [10.513, 10.19, 12.206], [8.544, 4.627, 5.405], [2.884, 9.598, 9.902], [0.797, 4.043, 5.429], [3.202, 2.714, 12.624], [3.434, 2.932, 5.721], [6.837, 10.04, 10.06], [5.918, 7.465, 7.198], [4.088, 4.281, 7.82], [10.306, 6.548, 5.427], [3.914, 7.314, 13.234], [8.363, 1.619, 7.771], [0.286, 5.98, 8.566], [9.722, 4.629, 12.942], [2.669, 10.062, 6.271], [8.414, 6.965, 16.662], [9.507, 0.617, 8.393], [7.537, 9.067, 9.026], [5.611, 6.534, 8.491], [2.092, 7.518, 6.258], [8.942, 9.605, 8.498], [4.738, 3.371, 6.623], [8.165, 2.68, 12.137], [9.796, 1.058, 9.916], [7.131, 2.637, 8.161], [1.788, 3.089, 7.683], [0.167, 8.325, 18.736], [5.706, 2.26, 7.394], [6.842, 6.506, 6.261], [7.041, 6.376, 15.809], [4.273, 10.478, 9.968], [8.829, 3.332, 13.459], [6.636, 4.842, 15.352], [5.253, 6.891, 11.008], [9.221, 7.888, 15.661], [3.025, 8.378, 10.962], [5.243, 9.261, 12.053], [1.673, 0.071, 10.198], [0.43, 0.712, 11.061], [8.688, 6.484, 10.745], [1.808, 2.898, 6.045], [3.081, 8.616, 6.905], [7.402, 0.438, 18.609], [1.847, 9.201, 24.421], [0.43, 3.049, 18.444], [5.347, 9.198, 24.417], [5.271, 5.051, 14.521], [8.914, 4.113, 18.514], [6.978, 5.338, 19.043], [3.598, 2.801, 23.983], [5.328, 0.486, 20.762], [3.711, 1.725, 20.366], [8.932, 2.866, 20.232], [7.661, 4.022, 14.405], [3.6, 4.271, 22.592], [7.1, 4.269, 22.601], [7.132, 1.739, 16.888], [1.856, 6.758, 24.366], [2.156, 5.622, 17.514], [0.097, 4.274, 22.605], [7.097, 2.796, 23.988], [1.037, 4.473, 14.668], [0.116, 0.311, 18.758], [8.847, 6.757, 24.373], [5.404, 4.288, 18.52], [0.134, 1.776, 20.212], [8.819, 5.784, 20.843], [5.962, 9.324, 15.134], [8.868, 2.733, 16.981], [1.851, 3.949, 24.413], [7.102, 1.544, 22.402], [3.518, 6.991, 20.361], [3.606, 6.799, 22.407], [0.09, 1.548, 22.407], [2.478, 1.687, 16.294], [5.35, 5.388, 22.889], [0.095, 9.519, 22.607], [7.1, 6.797, 22.41], [6.978, 2.886, 18.64], [3.596, 9.519, 22.6], [8.846, 3.948, 24.421], [0.035, 6.964, 20.332], [1.82, 4.42, 19.179], [3.599, 8.05, 23.994], [1.723, 9.513, 19.145], [0.097, 8.052, 24.001], [8.848, 5.389, 22.897], [6.496, 1.304, 14.805], [5.349, 1.505, 24.353], [7.098, 8.049, 23.997], [3.596, 1.544, 22.401], [8.865, 0.376, 20.708], [7.1, 9.516, 22.603], [5.349, 6.755, 24.367], [8.93, 9.583, 18.926], [0.096, 2.801, 23.991], [1.857, 0.332, 20.728], [5.348, 10.633, 22.884], [0.1, 6.8, 22.415], [8.846, 9.2, 24.425], [1.846, 10.636, 22.89], [5.345, 3.947, 24.414], [7.323, 6.977, 20.141], [1.95, 2.866, 20.51], [3.152, 0.58, 18.499], [0.034, 5.366, 19.15], [1.846, 1.509, 24.358], [8.846, 10.636, 22.891], [7.094, 1.631, 20.248], [1.851, 5.39, 22.891], [4.6, 6.101, 17.26], [8.844, 1.506, 24.364], [8.98, 5.501, 17.095], [5.227, 3.006, 20.256], [0.648, 5.18, 13.369], [9.744, 8.561, 13.525], [2.982, 7.511, 16.0], [3.486, 2.983, 18.223], [7.944, 10.497, 16.174], [0.605, 6.664, 13.445], [4.986, 7.345, 15.024], [7.949, 7.792, 18.091], [8.81, 8.309, 20.464], [7.934, 9.933, 13.692], [8.76, 7.256, 12.084], [4.954, 1.423, 17.0], [3.87, 5.185, 19.59], [3.081, 7.8, 18.446], [1.865, 8.227, 20.634], [1.558, 4.706, 12.19], [3.516, 1.64, 17.378], [4.996, 2.931, 13.654], [0.432, 2.81, 15.97], [1.797, 5.72, 20.804], [7.088, 10.317, 14.865], [5.419, 7.414, 20.431], [6.223, 3.824, 16.57], [3.179, 6.722, 17.258]]}, "run_times": ["melt and quench of 2 cells with the learned potential PET-MAD, 64 runs (168 atoms): 2,026 to 5,715 s each on 4 vCPUs (AMD EPYC, Intel Xeon).", "r²SCAN relaxation in VASP, 127 runs (168 atoms): 1,042 to 12,945 s each on 16 vCPUs (AMD EPYC, Intel Xeon).", "HSE06 single point in VASP, 4 runs (168 atoms): 2,112 to 3,821 s each on 16 vCPUs (AMD EPYC)."]}